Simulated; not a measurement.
{"formula": "KAgVBr6", "space_group": "C2", "property": "effective masses", "method": {"name": "r²SCAN+U+rVV10 without spin–orbit coupling or phonons, as the bare bands' conductivity masses, averaged over each edge's carriers at 300 K", "program": "The DFT code and BoltzTraP2 26.3.1"}, "notes": ["A carrier's mass is the harmonic mean over directions.", "The distance to the next band is the least at one k-point, among the states within 0.1 eV of the edge.", "The moments are held in their order, which a real crystal may have lost at 300 K. Another order, even of nearly the same energy, can halve or double a heavy mass.", "Values are capped at 50 mₑ. A heavier mass is only rough, and the interpolation's noise can make it far too light.", "These masses can depend strongly on the U, and with the same U two codes differed by a quarter in one of our tests. Real carriers in such a crystal may hop as small polarons, which are left out.", "The remaining notes are on the crystal's structure and ground state.", "In our tests on five chlorides and bromides, the gap in r²SCAN with a U was up to 1.5 eV too narrow.", "r²SCAN+U+rVV10 can choose the wrong magnetic order, or give one to a crystal that really has none.", "With a U, an order of the d orbitals can distort a crystal far more than it really does."], "caution": "Some of these results are doubtful; see the notes after them.", "values": {"electron_mass_mₑ": 11, "electron_masses_by_direction_mₑ": {"along b": 5.4, "normal to the bc plane": 14, "along c": "over 50"}, "electron_density_of_states_mass_mₑ": 9.4, "effective_density_of_conduction_states_at_300_K_per_cm3": 7.2e+20, "distance_to_the_next_conduction_band_of_its_spin_eV": 0.75, "hole_mass_mₑ": 4.1, "hole_masses_by_direction_mₑ": {"along b": 1.7, "along a": 8.5, "normal to the ab plane": "over 50"}, "hole_density_of_states_mass_mₑ": 4.1, "effective_density_of_valence_states_at_300_K_per_cm3": 2.1e+20, "distance_to_the_next_valence_band_of_its_spin_eV": 0.03}, "structure": {"cell": {"a": 7.211, "b": 11.444, "c": 6.83, "beta": 94.4}, "sites": [["K", "2a", 0, 0, 0], ["Ag", "2b", 0, 0.6862, 0.5], ["V", "2b", 0, 0.3401, 0.5], ["Br", "4c", 0.1214, 0.5128, 0.7244], ["Br", "4c", 0.16, 0.2073, 0.7389], ["Br", "4c", 0.2057, 0.8415, 0.6955]], "relaxed_in": "r²SCAN+U+rVV10 (U = 1 eV on V)", "starting_structure": "a calculated one from the Alexandria database"}, "ground_state": {"method": "r²SCAN+U+rVV10", "program": "dft", "energy_above_hull_meV_per_atom": 56, "magnetic_order": "antiferromagnetic"}, "notes_on_the_results": {"notes": ["Electrons: 5.38 mₑ along b, 13.6 normal to the bc plane and 100 along c, with a harmonic mean of 11.1. Their density-of-states mass, with all bands and valleys, is 9.36 mₑ. At the edge's own wavevector, the next band of its spin lies 0.86 eV higher. Among the states within 0.1 eV of the edge, that vertical distance falls to about 0.75 eV.", "Holes: 1.67 mₑ along b, 8.49 along a and 140 normal to the ab plane, with a harmonic mean of 4.15. Their density-of-states mass, with all bands and valleys, is 4.10 mₑ. At the edge's own wavevector, the next band of its spin lies 0.14 eV lower. Among the states within 0.1 eV of the edge, that vertical distance falls to about 0.03 eV.", "The gap of these bands, 0.39 eV, is well under HSE06's, 1.08, but HSE06 can overstate the gaps of such compounds, so either may be the nearer.", "The real crystal may be a metal, without these band edges.", "The magnetic cell is twice as large as the crystal's primitive cell. That folds the bands, so the next band can be the same one, brought from another wavevector.", "The remaining notes are on the crystal's structure and ground state.", "The crystal's relaxation began in space group P312 with 9 atoms in the primitive cell, and didn't keep that symmetry."], "on_the_method": {"known_error": "We have no test on magnets or on bands as narrow as its electrons' and holes', whose masses depend strongly on the functional and the U, and whose real carriers often hop as small polarons."}}, "run_times": {"this_property": ["r²SCAN+U+rVV10 single point with band energies, 6 runs (18 atoms, 98 k-points, spin-polarised): from 49 s (bands at 34 k-points) to 3.6 min (bands at 320 k-points) on 16 vCPUs (Intel Xeon), summing to 11 min.", "BoltzTraP2, band interpolation and Boltzmann transport (18 atoms, 10 bands, 219 irreducible k-points): 4 s on 4 vCPUs (AMD EPYC).", "Together these used 3.0 vCPU-hours."]}}